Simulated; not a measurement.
{"step": "Cu(hfac)2* → Cu(CF3C(O)CC(CF3)O)(hfac)* + H*", "covered_by": "CH3*, 7 in the cell, or 3.8 a nm²", "abbreviations": {"hfac": "hexafluoroacetylacetonate, C5HO2F6"}, "face": "θ-CuAl₂(001)", "about": "Part of a network of reactions for the thermal atomic layer deposition of CuAl2 on itself. The slab was cut from the crystal at rev-vdW-DF2's lattice (a = 6.044, c = 4.870 Å), and is 7.1 Å thick, with its lowest 55% of atoms held and Al outermost. In rev-vdW-DF2 it had the lowest surface energy of 29 endings of 9 low-index faces that aren't polar, each in its smallest cell, at chemical potentials midway between those of the film's equilibria with its two neighbouring solids. In rev-vdW-DF2's tests of this slab with Cl, CO and an adatom, a finer k-mesh than the energies' moved an energy of adsorption by up to 0.07 eV (5.8%), a wider cell (where the site was the same) by 0.02 eV (1.8%), and more held layers by 0.10 eV (8.0%), where the percentages are of those energies' mean size. The film is taken to be this form of the crystal, though it may grow in another, or be amorphous.", "method": "Plane-wave PAW DFT in our DFT code. rev-vdW-DF2 made the structures and vibrations, from starts that learned potentials proposed, and r²SCAN+rVV10, optB88-vdW and RPBE are single points on those structures. optB88-vdW is close kin to rev-vdW-DF2, so their agreement shows little. RPBE has no dispersion, so it binds large fragments too weakly, to the slab and to each other. A star marks what is adsorbed. Energies are electronic, with no zero-point energy unless they say so. PET-MAD ran with D3 dispersion. The slab is Al80Cu30, with its lowest 60 atoms held, in a cell of 1.83 nm² by 25 Å, with a dipole correction. Its k-mesh is 2×2 shifted for structures and 3×3 for energies, which are extrapolated from a Gaussian smearing of 0.2 eV. Each energy had a search for lower electronic states. rev-vdW-DF2's also tested for a magnet, and the other methods have spin only where it found one. In a bond or a structure the slab's atoms are marked (s) and the layer's (l), and z is from the slab's highest atom under the layer alone. Atoms count as bonded within 1.22 times the sum of their covalent radii plus 0.1 Å, and hollows of different stacking aren't told apart. Wavenumbers are with the slab held still, so by the reduced mass the stretch of a bond to one of its atoms is too low, by up to about half where that atom is much the lighter. The layer is held still too, so the stretch of a heavy atom's bond to one of its light atoms can be several times too low. The layer's copies are spectators, and whatever the equation names is added to them. Every structure has that same count, which stay whole on the slab but are arranged anew, and its energy is taken against the layer alone, as its own search arranged it, which needn't be the lowest way. What is added can squeeze the spectators into the rest of a small cell, which can cost more than on a wide face at this coverage. Only a metal atom that is added, bare or in a complex, may bond to spectators, and not if one of its ligands is their like. Any other bond to one counts as another species, and so as another step. Whether such a layer would form, or last at a process's temperature, isn't tested here. Each reactant and product is at its lowest found, in a cell of its own with the whole layer. But Cu(hfac)2* was sought by landing the free molecule, so a lower form may lie behind a barrier. A path may pass through such a form, and the values still count from the given one.", "the_layer_alone_in_rev-vdW-DF2": {"copies_by_their_bonds": {"C to 1 Al": 7}, "it_rebuilds_the_face": "It moves atoms of the slab by up to about 0.9 Å."}, "search": "The learned potential PET-MAD began 18 scans and 40 guesses with the bonds half made, tried tops in 112 further arrangements of the spectators, and refined the lowest. DFT tried 3 of its lowest paths, and a lower one may exist. Moves between sites, of the spectators too, are taken to be faster than the step.", "known_errors": ["Against 15 barriers of small molecules on Ru, Rh, Ir and NiAl, derived from measurements (three are those of functionals that match molecular beams, one of them RPBE), the mean absolute error was 0.41 eV (46% of the mean size) in rev-vdW-DF2, 0.50 (55%) in r²SCAN+rVV10, 0.35 (39%) in optB88-vdW and 0.16 (18%) in RPBE. On average rev-vdW-DF2 put the 7 from the gas 0.56 eV (77%) too low, the 5 splittings on the surface 0.29 eV (31%) too low and the 3 recombinations 0.28 eV (22%) too high. In rev-vdW-DF2, 29 differences between them of over 0.2 eV (0.87 on average) were 58% off, and 86% had the right sign. So rev-vdW-DF2 missed our pass mark (0.2 eV and 25%, with differences under 50% off and 85% right in sign). RPBE met it. Trends between faces are barely tested. No measured case had a halogen, a precursor or a large ligand, or was on Mo or a silicide.", "In all 26 whole reactions that were checked against tabulated enthalpies (of metal halides, carbonyls and RuO₄), all four methods put the way from the gaseous precursor to the film too far uphill, by a mean 1.6 to 1.9 eV a molecule (47% to 57% of the mean size). Their spread doesn't show this error, and how it's shared among the steps is unknown.", "That check is of clean faces. Among spectators only two values were checked, water's binding among O on Ru and CO's barrier to burning among O on Rh (with 0.44 of a layer, against the measured 0.5), and the mean absolute error was 0.18 eV (20% of the mean size) in rev-vdW-DF2, 0.33 (37%) in r²SCAN+rVV10, 0.18 (21%) in optB88-vdW and 0.27 (30%) in RPBE. These are too few for a pass.", "A lower arrangement may exist. A fragment that is no step's reactant has seldom had such a start.", "Of 161 random states and tops on covered faces, a search twice as long from another seed found one lower by over 0.1 eV for 29 (18%), by 1.12 eV at most, and only a higher one for 25. It found one for 1 of the 2 that had none.", "In 14 random cases with no spin in the narrower cells, VASP's r²SCAN+rVV10 gave the saddles' heights over their two ends within 0.008 eV of this program's on average (1.0% of their mean size), and 0.04 eV at worst."], "outcome": "The top is a saddle that was converged on DFT's forces, with a negative curvature along its mode. DFT relaxations from its two sides gave the structures before and after it. Those could stop at 0.05 eV/Å, so either may be a shelf and no true minimum.", "top_above_the_reactants_eV": {"covered": {"rev-vdW-DF2": 2.49, "r²SCAN+rVV10": 2.66, "optB88-vdW": 2.41, "RPBE": 2.86, "range": "0.45 eV, 17% of their mean size (0.25 eV without RPBE)"}, "clean": {"rev-vdW-DF2": 2.24, "r²SCAN+rVV10": 2.59, "optB88-vdW": 2.13, "RPBE": 2.33}}, "top_above_the_free_molecule_eV": {"covered": {"rev-vdW-DF2": -3.2, "r²SCAN+rVV10": -3.64, "optB88-vdW": -3.82, "RPBE": 1.26, "range": "5.08 eV, 170% of their mean size (0.62 eV without RPBE)", "signs": "differ, but only by RPBE's"}, "clean": {"rev-vdW-DF2": -3.92, "r²SCAN+rVV10": -3.91, "optB88-vdW": -4.46, "RPBE": -0.94}}, "rise_of_the_top_from_the_clean_face_eV": {"rev-vdW-DF2": 0.72, "r²SCAN+rVV10": 0.27, "optB88-vdW": 0.64, "RPBE": 2.2, "range": "1.93 eV, 202% of their mean size (0.45 eV without RPBE)", "signs": "agree"}, "entrance": "PET-MAD pressed the molecule through the layer onto the slab and lifted it off in several ways, and DFT relaxed only the highest point of the lowest one or two, with the height of its centre held and springs that keep its bonds from stretching far, which can raise it. A point whose layer then moved by over 0.8 Å is passed over, so the easiest way in may be lower. It lay 3.3 Å from the slab, and at -0.53 eV against the free molecule in rev-vdW-DF2. So no clear barrier over the gas was seen, but the potential may hide one further in. The layer moved by up to 0.3 Å in that relaxation, so a point further in may lie higher.", "rates": {"about": "By transition-state theory, at kT/h over the highest in free energy of the top and the two sides, with no tunnelling, diffusion or count of equivalent paths. Where two fragments meet, a constant is per site, and is to be multiplied by both coverages. The adsorbate's atoms vibrate harmonically on a rigid slab, with imaginary modes and those under 50 cm⁻¹ raised to that, which understates the entropy of what is loosely bound. They leave out the layer's own vibrations and the entropy of its arrangements. The products apart have no energy here, so no rise to them is counted.", "°C": [200, 300, 400], "forward": {"rev-vdW-DF2_zero_point_change_to_the_top_eV": -0.21, "rev-vdW-DF2_prefactor_over_the_top_at_300_°C_per_s": "9.0e+12", "log10_rate_constant_per_s": {"rev-vdW-DF2": [-11.4, -7.1, -4.0], "r²SCAN+rVV10": [-13.2, -8.6, -5.3], "optB88-vdW": [-10.6, -6.4, -3.5], "RPBE": [-15.4, -10.4, -6.8], "range": [4.8, 4.0, 3.3], "range_without_RPBE": [2.6, 2.2, 1.8]}}, "from_the_gas": {"about": "Of an ideal gas that is trapped at every collision, and then either leaves or takes this step, on 15 sites a nm². It assumes a free way to where the path begins, which may be a ready hole in the layer, so the real chance may be orders of magnitude lower.", "collisions_per_site_and_s_at_10_Pa": [3700.0, 3400.0, 3100.0], "log10_chance_per_collision_if_the_way_in_is_free": {"rev-vdW-DF2": [0.0, 0.0, 0.0], "r²SCAN+rVV10": [0.0, 0.0, 0.0], "optB88-vdW": [0.0, 0.0, 0.0], "RPBE": [-19.4, -17.4, -15.9], "range": [19.4, 17.4, 15.9], "range_without_RPBE": [0.0, 0.0, 0.0]}}}, "in_rev-vdW-DF2": {"apart": {"Cu(hfac)2*": "Cu to 4 Al and 1 Cu; O to 1 Al (×3); C to 1 Al (×2); F to 1 Al; O to 2 Al"}, "along_the_path": {"before": {"eV_against_the_top_on_the_structures_mesh": -2.24, "parting_C4–H5_Å": 1.09, "bonded": "Cu to 4 Al; O to 1 Al (×2); C to 1 Al (×3); O to 2 Al (×2); F to 1 Al"}, "top": {"eV_against_the_top_on_the_structures_mesh": 0.0, "parting_C4–H5_Å": 1.65, "bonded": "Cu to 4 Al; O to 1 Al (×2); C to 1 Al (×3); H to 1 Al; O to 2 Al (×2); F to 1 Al"}, "after": {"eV_against_the_top_on_the_structures_mesh": -0.68, "parting_C4–H5_Å": 2.76, "bonded": "Cu to 4 Al; O to 1 Al (×2); C to 1 Al (×4); H to 2 Al and 1 Cu; O to 2 Al (×2); F to 1 Al"}}, "at_the_top": {"bonds_to_the_slab_Å": {"Cu1–Al(s)": [2.29, 2.52, 2.71, 2.71], "O2–Al(s)": [1.92], "C4–Al(s)": [2.22], "H5–Al(s)": [1.78], "C6–Al(s)": [2.01], "O7–Al(s)": [1.86, 1.9], "O16–Al(s)": [1.88], "C20–Al(s)": [2.09], "O21–Al(s)": [1.83, 1.98], "F23–Al(s)": [2.28]}, "own_bonds_Å": {"Cu1–O2": 2.17, "O2–C3": 1.34, "C3–C4": 1.38, "C4–C6": 1.49, "C6–O7": 1.52, "C6–C8": 1.52, "C8–F9": 1.36, "C8–F10": 1.36, "C8–F11": 1.35, "C3–C12": 1.52, "C12–F13": 1.35, "C12–F14": 1.37, "C12–F15": 1.35, "Cu1–O16": 2.01, "O16–C17": 1.35, "C17–C18": 1.34, "C18–C20": 1.49, "C20–O21": 1.47, "C20–C22": 1.52, "C22–F23": 1.41, "C22–F24": 1.35, "C22–F25": 1.34, "C17–C26": 1.51, "C26–F27": 1.37, "C26–F28": 1.35, "C26–F29": 1.35}, "bader_charge_e": "not given, as its basins were doubtful", "work_function_eV": {"the_layer_alone": 4.44, "with_it": 4.88}, "wavenumbers_cm-1": "1166i 37 42 46 53 62 63 64 72 77 85 89 98 103 120 136 139 148 154 158 170 175 198 211 226 240 277 283 289 294 299 303 367 372 402 406 429 440 466 470 483 485 493 498 515 534 555 559 567 588 612 619 644 655 678 679 684 735 755 789 821 837 837 845 908 913 966 989 1013 1037 1056 1076 1081 1090 1105 1113 1117 1126 1177 1182 1222 1251 1306 1318 1424 1645 3105", "to_the_nearest_spectators_Å": ["F13–H(l) 2.43", "F14–H(l) 2.48", "F23–H(l) 2.50"], "structure_Å": "Cu1 0.00 0.00 1.37; O2 1.01 1.88 1.73; C3 2.16 2.56 1.89; C4 2.34 3.82 1.37; H5 3.30 4.68 0.33; C6 1.15 4.69 1.21; O7 -0.09 4.01 0.65; C8 0.76 5.23 2.58; F9 1.73 6.05 3.06; F10 -0.38 5.96 2.51; F11 0.55 4.27 3.52; C12 3.16 1.83 2.78; F13 4.35 2.45 2.86; F14 3.40 0.54 2.36; F15 2.65 1.73 4.03; O16 -1.79 0.71 1.94; C17 -2.63 0.11 2.83; C18 -3.95 -0.03 2.66; H19 -4.52 -0.57 3.42; C20 -4.76 0.63 1.59; O21 -3.94 1.58 0.82; C22 -5.82 1.41 2.36; F23 -6.58 2.24 1.52; F24 -5.31 2.25 3.27; F25 -6.69 0.60 2.98; C26 -1.92 -0.35 4.08; F27 -0.70 -0.91 3.79; F28 -1.66 0.70 4.90; F29 -2.63 -1.26 4.78; Al(s) 0.30 2.31 0.00; Al(s) -2.28 0.77 0.13; Al(s) 1.43 -0.60 -0.32; Al(s) -0.99 -1.85 -0.03; Al(s) 3.54 3.05 -0.32; Al(s) 1.49 6.06 -0.23; Al(s) -1.54 4.79 -0.30; Al(s) -5.23 -0.55 -0.07; Al(s) -4.15 2.67 -0.64; Al(s) -7.51 2.29 -0.56; H(l) 5.12 4.61 2.06; H(l) 5.17 -1.18 2.27; H(l) -5.58 4.47 2.04"}}, "notes": ["Cu(hfac)2* is bound differently on the clean face (Cu to 4 Al and 1 Cu; O to 1 Al (×3); C to 1 Al (×2); F to 1 Al; O to 2 Al), so the two faces' values are of unlike states."], "doubts": ["Some of these results are doubtful; see the notes after them."], "notes_on_the_results": {"doubts": ["Cu(hfac)2*, with the layer, moves an atom of the slab by about 0.94 Å, so it doesn't simply lie on the face as that was cut.", "On PET-MAD 8 of 56 starts of Cu(hfac)2* broke up, so it may split where it reaches the slab, as most of those starts put it in a ready hole in the layer. Its state is only the lowest that stayed whole.", "On PET-MAD 41 of 112 starts of Cu(hfac)2* on the clean face broke up, so it may split as it lands. Its state is only the lowest that stayed whole.", "The top, with the layer, moves an atom of the slab by about 1.25 Å, so it doesn't simply lie on the face as that was cut.", "The clean face's top moves an atom of the slab by 0.8 Å, so it doesn't simply lie on the face as that was cut."]}, "run_times": ["a search for a fragment's layers with the learned potential PET-MAD (210 atoms): 7,570 s on 16 vCPUs (AMD EPYC).", "anneals by molecular dynamics, and relaxations with a learned potential, and not DFT (138 atoms): 51 s on one shared H100.", "relaxations with a learned potential, and not DFT (138 atoms): 1 s on one shared H100.", "rev-vdW-DF2 relaxation of a slab in our DFT code, 5 runs (138 atoms): 138 to 313 s each on 16 vCPUs (AMD EPYC).", "rev-vdW-DF2 single point on a slab in our DFT code, with a search for lower electronic states, 4 runs (138 to 167 atoms): 48 to 470 s each on 16 vCPUs (AMD EPYC, Intel Xeon).", "a search for a fragment's poses with the learned potential PET-MAD (139 atoms): 3,090 s on 16 vCPUs (AMD EPYC).", "a search for a step's saddles with the learned potential PET-MAD, 2 runs (139 to 167 atoms): 3,130 to 5,394 s each on 16 vCPUs (AMD EPYC, Intel Xeon).", "a search for a fragment's poses among spectators with the learned potential PET-MAD (167 atoms): 4,151 s on 16 vCPUs (Intel Xeon).", "rev-vdW-DF2 search for a saddle and its ends in our DFT code, with the learned potential PET-MAD choosing the steps (167 atoms): 2,387 s on 16 vCPUs (Intel Xeon).", "r²SCAN+rVV10 single point on a slab in our DFT code, with a search for lower electronic states, 2 runs (138 to 167 atoms): 249 to 625 s each on 16 vCPUs (AMD EPYC, Intel Xeon).", "optB88-vdW single point on a slab in our DFT code, with a search for lower electronic states, 2 runs (138 to 167 atoms): 92 to 159 s each on 16 vCPUs (AMD EPYC, Intel Xeon).", "RPBE single point on a slab in our DFT code, with a search for lower electronic states, 2 runs (138 to 167 atoms): 94 to 244 s each on 16 vCPUs (AMD EPYC, Intel Xeon).", "rev-vdW-DF2 force constants of an adsorbate by finite differences in our DFT code, 5 runs (167 atoms): 879 to 1,666 s each on 16 vCPUs (AMD EPYC, Intel Xeon)."]}